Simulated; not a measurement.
{"formula": "Ba2CeThN4", "space_group": "P2/m", "property": "relaxed structure and formation energy", "method": {"name": "r²SCAN", "program": "our DFT code", "known_error": "On compounds other than oxides and halides in our tests, it missed measured formation enthalpies by 0.06 eV per atom and volumes by 1.6% on average. Its competing phases and elements may have used any of our builds. Put on one zero, their energies agreed within 0.13 meV per atom in nine of ten, but about one magnetic run in fifty ended in another state."}, "notes": ["A learned potential took the relaxation's first steps, and DFT finished it. No distortion of lower symmetry was looked for, except any that an order of spins or orbitals brings, so the crystal may be unstable against one.", "The hull is built from a list of measured and predicted phases of these elements, in the same method. Most of those were relaxed by a learned potential and then loosely by DFT, which in a few left the potential's cell as it was.", "In our tests the cohesive energies of Th to Cm missed by up to 1 eV per atom.", "A label such as Ba1 counts that element's sites, in the structure's order.", "The formation energy is relative to bcc Ba, fcc Ce, fcc Th and N₂ molecules.", "Our list of phases has no other structure of this formula, so none was compared.", "Thorium has no stable isotope, so this crystal is radioactive.", "With spin–orbit coupling a gap in r²SCAN is usually too narrow, so it needn't be nearer the real one than the gap without."], "caution": "Some of these results are doubtful; see the notes after them.", "structure": {"cell": {"a": 6.464, "b": 3.736, "c": 6.756, "beta": 108.59}, "sites": [["Ba", "1a", 0, 0, 0], ["Ba", "1e", 0.5, 0.5, 0], ["Ce", "1f", 0, 0.5, 0.5], ["Th", "1g", 0.5, 0, 0.5], ["N", "2m", 0.2283, 0, 0.693], ["N", "2n", 0.2654, 0.5, 0.3057]], "relaxed_in": "r²SCAN", "before_relaxation": {"source": "a calculated one from the Alexandria database", "space_group": "P2/m", "cell": {"a": 6.507, "b": 3.76, "c": 6.782, "beta": 108.67}, "sites": [["Ba", "1a", 0, 0, 0], ["Ba", "1e", 0.5, 0.5, 0], ["Ce", "1f", 0, 0.5, 0.5], ["Th", "1g", 0.5, 0, 0.5], ["N", "2m", 0.2282, 0, 0.691], ["N", "2n", 0.2665, 0.5, 0.3073]]}}, "values": {"formation_energy_eV_per_atom": -1.315, "energy_above_hull_meV_per_atom": 36, "cohesive_energy_eV_per_atom": 5.46, "band_gap_eV": 0.31, "gap_is_direct": true, "least_direct_gap_eV": 0.31, "density_g_per_cm3": 7.55, "volume_Å3_per_atom": 19.33, "magnetic_order": "none", "formation_energy_with_spin_orbit_eV_per_atom": -1.319, "band_gap_with_spin_orbit_eV": 0.0, "states_at_fermi_level_with_spin_orbit_per_eV_per_atom": 0.006, "dimensions_of_bonding": 3, "is_polar": false, "nearest_neighbours_Å": {"Ce–N": 2.47, "Th–N": 2.5, "Ba–N": 2.9}, "neighbours": {"Ba1": "6 N (2 at 2.90 and 4 at 2.91 Å) [BaN₆ octahedron, angles 79 to 101°]", "Ba2": "6 N (4 at 2.92 and 2 at 2.93 Å) [BaN₆ octahedron, angles 79 to 101°]", "Ce": "6 N (2 at 2.47 and 4 at 2.48 Å), 4 Th at 3.73 Å and 2 Ce at 3.74 Å [CeN₆ octahedron, angles 82 to 98°]", "Th": "6 N at 2.50 Å, 4 Ce at 3.73 Å and 2 Th at 3.74 Å [ThN₆ octahedron, angles 82 to 98°]", "N1": "2 Ce at 2.48 Å, 1 Th at 2.50 Å and 3 Ba (1 at 2.90 and 2 at 2.92 Å)", "N2": "1 Ce at 2.47 Å, 2 Th at 2.50 Å and 3 Ba (2 at 2.91 and 1 at 2.93 Å)"}, "shortest_distances_of_other_pairs_Å": {"Ba–Ba": 3.73, "Ba–Ce": 3.86, "Ba–Th": 3.86}, "lowest_mixture_of_other_formulas": [{"formula": "BaCeN2", "space_group": "P6_3/mmc", "share_of_atoms": 0.5, "formation_energy_eV_per_atom": -1.277, "structure_is_from": "the Materials Project"}, {"formula": "BaThN2", "space_group": "P6_3/mmc", "share_of_atoms": 0.5, "formation_energy_eV_per_atom": -1.425, "structure_is_from": "the Materials Project"}], "energy_above_that_mixture_meV_per_atom": 36}, "notes_on_the_results": {"notes": ["The values with spin–orbit coupling rest on a further run, with no atom moved. All the others leave it out. In our tests on ThN and ThTe, the coupling raised the formation energy by 0.01 eV per atom in our DFT code, but by 0.06 and 0.03 in VASP. The states at the Fermi level that it has with the coupling are averaged over about 0.1 eV, and the mesh of k-points doesn't resolve so few.", "With a gap as narrow as this crystal's, r²SCAN can put the wrong valley lowest, as it does in Ge.", "Through its 6 N, Ba1 shares edges with 6 Ba, 4 Ce and 2 Th, and corners with 6 Th. Through its 6 N, Ba2 shares edges with 6 Ba, 2 Ce and 4 Th, and corners with 6 Ce. Through its 6 N, Ce shares edges with 6 Ba, 2 Ce and 4 Th, and corners with 6 Ba. Through its 6 N, Th shares edges with 6 Ba, 4 Ce and 2 Th, and corners with 6 Ba.", "No moments survive from a start with parallel spins.", "The band gap is direct, at the zone-boundary point k = (0.5, 0.5, −0.5). Here k is in the reciprocal axes of the conventional cell.", "With spin–orbit coupling any gap is at most 0.05 eV.", "In r²SCAN, a gap as narrow as this crystal's is often half the real one, or less."]}, "run_times": {"relaxation_and_ground_state": ["The learned potential PET-MAD, first guess at the structure, which DFT may not use (8 atoms): 13 s on 4 vCPUs (AMD EPYC).", "Our DFT code, r²SCAN single point, 4 runs (8 atoms): from 6 s (80 k-points) to 24 s (240 k-points) on 4 vCPUs, summing to 47 s.", "Our DFT code, r²SCAN relaxation (8 atoms, 120 k-points, 5 steps): 9 s on 16 vCPUs (Intel Xeon).", "Our DFT code, r²SCAN single point with band energies (8 atoms, 144 k-points, bands at 236 k-points): 18 s on 16 vCPUs (Intel Xeon).", "Our DFT code, r²SCAN single point with band energies (8 atoms, 144 k-points, bands at 5 k-points): 17 s on 4 vCPUs (Intel Xeon).", "Our DFT code, r²SCAN+SOC single point with band energies (8 atoms, 80 k-points, bands at 12 k-points): 12 s on 16 vCPUs (Intel Xeon).", "Our DFT code, r²SCAN+SOC single point with density of states (8 atoms, 128 k-points, 1,024-point k-mesh for the density of states): 1.9 min on 16 vCPUs (Intel Xeon).", "Together these used 45 vCPU-minutes."]}}